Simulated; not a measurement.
{"formula": "MgTe", "space_group": "P6_3mc", "property": "relaxed structure and ground state", "method": {"name": "PBEsol", "program": "dft", "in_general": "The crystal is relaxed with density functional theory in a plane-wave PAW code, using PBEsol, a GGA functional, with spin. DFT starts from a learned potential's guess (PET-MAD or PET-OMat) where that lies near the starting structure, and from the starting structure too where the guess goes far. A few collinear magnetic orders are tried wherever a moment survives, and the relaxation keeps the starting symmetry unless such an order lowers it. All this is at 0 K, for perfectly ordered crystals, without zero-point energy, spin–orbit coupling, a Hubbard U or long-range dispersion forces.", "caveats": ["Spin–orbit coupling, which is left out, may narrow this gap. In our tests on 257 tellurides, pooled over methods from PBE and r²SCAN to hybrids and G₀W₀, it took 0.2 eV off the gap in the median, and up to 0.6."]}, "values": {"volume_Å3_per_atom": 33.4, "density_g_per_cm3": 3.78, "formation_energy_eV_per_atom": -0.826, "band_gap_eV": 2.38, "least_direct_gap_eV": 2.38, "magnetic_order": "none"}, "structure": {"cell": {"a": 4.562, "c": 7.41}, "sites": [["Mg", "2b", "1/3", "2/3", 0], ["Te", "2b", "1/3", "2/3", 0.3769]], "relaxed_in": "PBEsol", "starting_structure": "a measured one from the Crystallography Open Database", "before_relaxation": {"space_group": "P6_3mc", "cell": {"a": 4.54, "c": 7.395}, "sites": [["Mg", "2b", "1/3", "2/3", 0], ["Te", "2b", "1/3", "2/3", 0.37]]}}, "measured": ["Measured at an unlisted temperature: a = 4.540 Å and c = 7.395 Å (Klemm and Wahl, Zeitschrift für anorganische und allgemeine Chemie 266, 289, 1951; COD 1538744). The relaxed volume is 1.2% larger. In the measured cell, the relaxed fractional coordinates put every atom within 0.03 Å of its measured place."], "notes_on_the_results": {"notes": ["Relaxed MgTe: space group P6_3mc, 4 atoms in the primitive cell, 33.40 Å³ per atom, 3.78 g/cm³", "Neighbours: Mg has 4 Te at 2.79 Å [MgTe₄ tetrahedron]. Te has 4 Mg at 2.79 Å.", "Formation energy: −0.826 eV per atom, from hcp Mg (space group P6_3/mmc) and trigonal Te (space group P3_121).", "Magnetism: no moments survive from a start with parallel spins.", "Band gap (PBEsol): 2.38 eV, direct, at Γ. Spin–orbit coupling, which is left out, may narrow this gap. In our tests on 257 tellurides, pooled over methods from PBE and r²SCAN to hybrids and G₀W₀, it took 0.2 eV off the gap in the median, and up to 0.6."]}, "run_times": {"this_calculation": ["PBEsol single point, 2 runs (4 atoms): 2 s (75 k-points, spin-polarised) and 2 s (320 k-points) on 4 vCPUs (AMD EPYC).", "PBEsol relaxation (4 atoms, 75 k-points, 4 steps): 3 s on 4 vCPUs (AMD EPYC).", "PBEsol single point with band energies, 2 runs (4 atoms, 75 k-points): 1 s (bands at 3 k-points) and 3 s (bands at 60 k-points) on 4 vCPUs (AMD EPYC).", "Together these used 44 vCPU-seconds."]}}